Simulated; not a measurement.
{"formula": "BeSnSb2", "space_group": "I-42d", "property": "electronic permittivity and Born charges", "method": {"name": "HSE06 perturbation theory, with the ions held, on the structure from r²SCAN+rVV10", "program": "dft", "known_error": "In our tests of HSE06 on 19 crystals without moments, the electronic permittivity was typically 2% from the measured one, and at worst 35% too low."}, "notes": ["The structure's stability wasn't tested in HSE06.", "The remaining notes are on the crystal's structure and ground state.", "With spin–orbit coupling a gap in r²SCAN+rVV10 is usually too narrow, so it needn't be nearer the real one than the gap without."], "caution": "Some of these results are doubtful; see the notes after them.", "values": {"electronic_permittivity": null, "refractive_index": null, "principal_refractive_indices": null, "birefringence": null, "reflectance_below_the_gap": null, "electronic_polarisability_Å3_per_formula_unit": null, "electronic_permittivity_tensor": null, "born_charges_e": null}, "structure": {"cell": {"a": 6.052, "c": 12.144}, "sites": [["Be", "4a", 0, 0, 0], ["Sn", "4b", 0, 0, 0.5], ["Sb", "8d", 0.1979, 0.25, 0.125]], "relaxed_in": "r²SCAN+rVV10", "starting_structure": "a calculated one, made by putting other elements into a structure from the Materials Project or the Crystallography Open Database and relaxing it with the learned potential PET-OMat"}, "ground_state": {"method": "r²SCAN+rVV10", "program": "dft", "energy_above_hull_meV_per_atom": 0, "magnetic_order": "none"}, "notes_on_the_results": {"notes": ["The numbers that follow are only as calculated, and are too unsure to count as results. The response to a field didn't converge with the k-points of our usual mesh, and no finer one was run.", "Electronic permittivity ε∞, with the ions held: 12.13 in the plane of a and b and 11.39 along c, with a mean of 11.88. Well below the gap and above the vibrations, the mean gives a refractive index of 3.447, and the birefringence is 0.107, with the lower index for a field along c.", "Born charges in e, as means over directions: Be +0.61 (principal values +0.51, +0.51 and +0.82), Sn +1.57, Sb −1.09 (principal values −1.77, −0.84 and −0.67).", "Where the gap without exact exchange is narrow or closed, as it is here, HSE06's electronic permittivity can be far off.", "Spin–orbit coupling closes the gap in r²SCAN+rVV10, so these values, which leave it out, may be far off.", "The remaining notes are on the crystal's structure and ground state.", "In r²SCAN+rVV10, a gap as narrow as this crystal's is often half the real one, or less."]}, "run_times": {"this_property": ["HSE06 single point (8 atoms, 36 k-points): 46 s on 16 vCPUs (AMD EPYC).", "HSE06 DFPT permittivity and Born charges with their ground state (8 atoms, 36 k-points): 16 min on 16 vCPUs (AMD EPYC).", "Together these used 4.3 vCPU-hours."]}}